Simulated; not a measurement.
{"title": "Rh dissolved in W", "series": ["Guests in W, on the host's site", "Rh in elemental metals, on the host's site"], "method": "Plane-wave PAW DFT in our DFT code, in a neutral periodic cell of the ideal crystal, of fixed size, at 0 K, with no zero-point energy or spin–orbit coupling. The learned potential PET-OMat-S 1.0 proposed starting structures, and gives none of the values. r²SCAN relaxed them with quicker settings: a 2×2×2 k-mesh, a smearing of 0.2 eV, coarser grids, larger cores for a host's late metals, and plane waves that fade out around 390 eV. r²SCAN's energies are single points at those structures, on a 5×5×5 mesh (interpolated from a coarser one) with that cutoff at 450 eV and a search for lower electronic and magnetic states, and are extrapolated from a smearing of 0.1 eV to none. PBEsol, RPBE and optB86b-vdW gave single points on the coarse mesh, with spin only where r²SCAN has moments and with those structures stretched to each one's own lattice, and take r²SCAN's correction for the mesh.", "definitions": "A solution energy is that of putting one guest atom in the crystal, and is positive where that costs energy. The guest comes from face-centred cubic Rh. A removed host atom joins the host. A relaxation volume is by how much the defect would swell a free crystal, from the cell's pressure. The strain energy is roughly what that swelling would take off the solution energy, and hasn't been taken off. A route's highest saddle includes the making of any vacancy, and so is its activation energy in equilibrium, along its easiest direction. Routes and sites that aren't listed aren't compared, and may be lower.", "known_errors": "These solution energies haven't been checked against measurements. In metals, solutes' activation energies by vacancies were on average 6% off the measured ones, and their differences 74%. That misses our mark for the differences. In tests, a final mesh 1.6 times as dense moved 9 solution energies by 0.03 eV on average (0.9% of their size, and 0.06 eV at most). Cells of twice the size moved 15 solution energies by 0.05 eV on average (1.4% of their size, and 0.19 eV at most). VASP in our DFT code's place moved 9 solution energies by 0.01 eV on average (0.3% of their size, and 0.03 eV at most).", "host": {"name": "W", "structure": "body-centred cubic", "space_group": "Im-3m (229)", "r²SCAN lattice constants, Å": [3.169, 3.169, 3.169], "r²SCAN bulk modulus, GPa": 319, "supercell": "108 sites, at least 13.44 Å from their images"}, "sites": {"on the W site": {"solution energy, eV": {"r²SCAN": 0.99, "PBEsol": 0.89, "RPBE": 0.87, "optB86b-vdW": 0.86}, "agreement": "r²SCAN, PBEsol, RPBE and optB86b-vdW put it from 0.86 to 0.99 eV, a spread of 13% of r²SCAN's value.", "in r²SCAN": {"guest's nearest atoms' distances, Å": {"W": [2.77, 2.77, 2.77, 2.77, 2.77, 2.77, 2.77, 2.77, 3.13, 3.13, 3.13, 3.13, 3.13, 3.13]}, "guest's Bader charge, e": -0.85, "guest's Bader volume, Å³": 16.5, "guest's moment, μB": 0.0, "relaxation volume, Å³": -1.4, "those distances in the perfect crystal, Å": {"W": [2.74, 2.74, 2.74, 2.74, 2.74, 2.74, 2.74, 2.74, 3.17, 3.17, 3.17, 3.17, 3.17, 3.17]}, "guest's distance from the site, Å": 0.0, "largest move of a host atom, Å": 0.04, "strain energy of the fixed cell, eV": 0.0, "atoms around the guest (x y z from it, Å)": "W 1.60 -1.60 1.60; W -1.60 -1.60 1.60; W 1.60 -1.60 -1.60; W -1.60 -1.60 -1.60; W 1.60 1.60 1.60; W -1.60 1.60 1.60; W 1.60 1.60 -1.60; W -1.60 1.60 -1.60; W 0.00 -3.13 0.00; W 0.00 0.00 3.13; W 0.00 0.00 -3.13; W 0.00 3.13 0.00; W 3.13 0.00 0.00; W -3.13 0.00 0.00"}}}, "compared": {"each route's highest saddle over the guest on its lowest site, eV": {"by vacancies": {"r²SCAN": 4.82, "PBEsol": 4.5, "RPBE": 4.29, "optB86b-vdW": 4.37}}}, "run_times": ["r²SCAN relaxation of the perfect supercell, in our DFT code (108 atoms): 88 s on 16 vCPUs (AMD EPYC).", "r²SCAN single points at the full cutoff, on the fine mesh with a search for lower electronic states, and on the coarse mesh, in our DFT code (108 atoms): 497 s on 32 vCPUs (AMD EPYC).", "single points in PBEsol, RPBE, optB86b-vdW, in our DFT code (108 atoms): 181 s on 8 vCPUs (AMD EPYC).", "relaxations of a reference crystal or molecule in each functional, in our DFT code, 4 runs (1 atoms): 5 to 12 s each on 8 vCPUs (AMD EPYC).", "a search for single sites' forms with the learned potential PET-OMat-S 1.0, which only proposes structures (108 atoms): 67 s on 4 vCPUs (AMD EPYC).", "r²SCAN relaxations of one site, in our DFT code (108 atoms): 524 s on 8 vCPUs (Intel Xeon Platinum 8488C).", "r²SCAN single points at the full cutoff, on the fine mesh with a search for lower electronic states, and on the coarse mesh, in our DFT code (108 atoms): 48 s on one H100.", "single points in PBEsol, RPBE, optB86b-vdW, in our DFT code (108 atoms): 15 s on one H100."]}